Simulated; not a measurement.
{"formula": "Bi2Se3", "space_group": "R-3m", "property": "band gap", "method": {"name": "HSE06, without phonons or spin–orbit coupling, but for the values that name the coupling", "program": "dft", "known_error": "In our tests on 56 compounds of Tl, Pb or Bi, HSE06 without spin–orbit coupling missed the measured gap by 0.5 eV on average, and was usually too wide."}, "notes": ["The change that spin–orbit coupling makes to the gap is from HSE06 made self-consistent with it.", "The gap with the coupling is the one to compare with measurement.", "In our tests on 16 gaps under 4 eV, HSE06 with the coupling was 0.2 eV narrower than measured on average, and it can be 1 eV narrower in an ionic crystal."], "caution": "Some of these results are doubtful; see the notes after them.", "structure": {"cell": {"a": 4.144, "c": 29.347}, "sites": [["Bi", "6c", 0, 0, 0.3992], ["Se", "3a", 0, 0, 0], ["Se", "6c", 0, 0, 0.2145]], "relaxed_in": "r²SCAN+rVV10", "starting_structure": "a measured one from the Crystallography Open Database"}, "values": {"band_gap_eV": 0.82, "gap_type": "direct", "valence_top_at": "Γ", "conduction_bottom_at": "Γ", "least_direct_gap_eV": 0.82, "band_gap_with_spin_orbit_eV": 0.09, "least_direct_gap_with_spin_orbit_eV": 0.09}, "measured": ["The measured band gap is 0.2 eV, at 1.6 K, by Landau-level spectroscopy, on a film, taken here to be of the form with space group R-3m (Orlita et al., arXiv:1504.02791, 2015).", "A measured gap includes the effects of vibrations and of spin–orbit coupling, which usually narrow it, and an optical one is lower again by the exciton's binding. Where the gap is indirect, a value that isn't said to be direct or indirect may be the lowest direct gap.", "Measured: band gap 0.3 eV (quintuple-layer structure, ARPES).", "Measured: band gap 0.27 eV (tetradymite, 298 K).", "Measured: band gap 0.16 eV (layered, ambient-pressure phase, optical).", "Measured: band gap 0.29 eV.", "Measured: optical gap 0.29 eV (295 K, onset of interband absorption in infrared transmittance)."], "ground_state": {"method": "r²SCAN+rVV10", "program": "dft", "energy_above_hull_meV_per_atom": 0, "band_gap_eV": 0.62, "band_gap_with_spin_orbit_eV": 0.0, "magnetic_order": "none"}, "notes_on_the_results": {"notes": ["In so narrow a gap the coupling may have inverted the bands, which this calculation doesn't check."]}, "run_times": {"this_property": ["HSE06 single point with band energies (5 atoms, 121 k-points, bands at 4 k-points): 2.9 min on 16 vCPUs (Intel Xeon).", "HSE06+SOC single point (5 atoms, 121 k-points): 1.9 min on 16 vCPUs (Intel Xeon).", "HSE06+SOC single point with band energies, 2 runs (5 atoms, 121 k-points, bands at 3 k-points): 5.5 to 9.5 min each on 16 vCPUs (Intel Xeon).", "Together these used 5.3 vCPU-hours."]}}